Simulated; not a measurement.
{"formula": "HfCrGe", "space_group": "P-62m", "property": "magnetic ground state among collinear orders", "method": {"name": "r²SCAN", "program": "dft", "known_error": "On metals of V to Ni other than oxides and halides in our tests, it told rightly whether a magnet has a net moment or is an antiferromagnet in 82 of 96, made strong magnets' net moments 14% too large on average, and gave moments to 13 of 22 that have no magnetic order. Its competing phases and elements may have used any of our builds. Put on one zero, their energies agreed within 0.13 meV per atom in nine of ten, but about one magnetic run in fifty ended in another state."}, "notes": ["The moments are spins alone, and a site's is that within a sphere whose radius is about 0.4 of its atom's shortest bond.", "A label such as Ge1 counts that element's sites, in the structure's order.", "The values with spin–orbit coupling rest on a further run, with no atom moved and the spins started along c. All the others leave it out.", "Moments that are too large can reverse the polarisation's sign, as they do in iron.", "r²SCAN puts the magnetic metals Cr, Fe and Co too low in energy beside many of their compounds, so one that has been made can seem unstable, most of all where that element is among its competing phases.", "In our tests r²SCAN made most magnetic metals' net moments too large, a few by over half. A weak moment can be several times too large, and even a large one may not be real."], "caution": "Some of these results are doubtful; see the notes after them.", "values": {"magnetic_order": "ferromagnetic", "kind_of_order_is_decided_in_this_method": true, "net_moment_μB_per_formula_unit": 2.04, "magnetisation_T": 0.48, "site_moments_μB": {"Hf": -0.27, "Cr": 2.4, "Ge1": -0.11}, "spin_polarisation_at_fermi_level_percent": -29, "with_spin_orbit": {"sizes_of_spin_moments_μB": {"Hf": 0.25, "Cr": 2.44}, "net_spin_moment_μB_per_formula_unit": 2.12}, "without_it_on_the_same_k_points": {"sizes_of_spin_moments_μB": {"Hf": 0.25, "Cr": 2.44}, "net_spin_moment_μB_per_formula_unit": 2.12}, "list_of_orders": [{"order": "parallel spins", "energy_meV_per_magnetic_atom": 0}, {"order": "spins opposed in none of the Cr–Cr pairs at 2.87 Å, none at 3.70 Å and 2/3 at 4.53 Å", "energy_meV_per_magnetic_atom": 79}, {"order": "spins opposed in none of the Cr–Cr pairs at 2.87 Å, all at 3.70 Å and 2/3 at 4.53 Å", "energy_meV_per_magnetic_atom": 81}, {"order": "spins opposed in 2/3 of the Cr–Cr pairs at 2.87 Å, none at 3.70 Å and 1/3 at 4.53 Å", "energy_meV_per_magnetic_atom": 90}]}, "structure": {"cell": {"a": 6.774, "c": 3.711}, "sites": [["Hf", "3f", 0.4104, 0, 0], ["Cr", "3g", 0.7555, 0, 0.5], ["Ge", "1a", 0, 0, 0], ["Ge", "2d", "1/3", "2/3", 0.5]], "relaxed_in": "r²SCAN", "starting_structure": "a calculated one from the Alexandria database"}, "ground_state": {"method": "r²SCAN", "program": "dft", "energy_above_hull_meV_per_atom": 40}, "notes_on_the_results": {"notes": ["By their coarse meshes of k-points, the list's energies can be several meV off.", "The polarisation is averaged over about 0.1 eV, and is negative since it favours the minority spin.", "The crystal lies 40 meV per atom above another structure of this formula, one from our own calculations in space group I4/mmm.", "The opposed moments on Hf are too small to count in the order's name, and over 0.5 μB they would make it ferrimagnetic.", "This is the lowest state found from 11 collinear starts. The list's distances and energies, per Cr, are from rougher runs with fewer k-points, on the structure relaxed from parallel spins. With the two compared states relaxed and with the full k-points, the best other state (spins opposed in 2/3 of the pairs at 2.87 Å, none at 3.70 Å and 1/3 at 4.53 Å) lies 38 meV per Cr higher. The list leaves out further states, from +112 up.", "The best other state, which lay at +90 meV per Cr in the rougher runs, has relaxed into a structure that differs from the ground state's by a strain of up to 4.8% and shifts of up to 0.06 Å. A start with parallel spins that is relaxed from there reaches no clearly lower form."]}}